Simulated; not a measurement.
{"formula": "Sc6O", "space_group": "Pnma", "property": "magnetic moments under pressure", "method": {"name": "r²SCAN, from cells of slightly less and more volume with the shape and atoms relaxed, at 0 K", "program": "dft", "known_error": "In our tests of r²SCAN on three strongly magnetic metals, the net moment's fall with pressure was within 12% of the measured one in two of them, but three times too small in YFe₂, and in 29 crystals whose d ln m/d ln V was 1 or more, another meta-GGA found no magnetic order in half, and typically differed by a factor of two in the rest."}, "notes": ["The remaining notes are on the crystal's structure and ground state.", "r²SCAN can give a metal moments that are too large, or that the real one lacks, and can choose the wrong order."], "values": {"log_moment_slope_with_log_volume": 0.85, "hydrostatic_bulk_modulus_GPa": 71.4}, "structure": {"cell": {"a": 10.637, "b": 9.732, "c": 5.658}, "sites": [["Sc", "4c", 0.0092, 0.25, 0.2241], ["Sc", "4c", 0.2615, 0.25, 0.9127], ["Sc", "8d", 0.0023, 0.0905, 0.741], ["Sc", "8d", 0.2391, 0.5865, 0.9261], ["O", "4c", 0.3794, 0.25, 0.5903]], "relaxed_in": "r²SCAN", "starting_structure": "a calculated one from the Alexandria database"}, "ground_state": {"method": "r²SCAN", "program": "dft", "energy_above_hull_meV_per_atom": 32, "magnetic_order": "antiferromagnetic"}, "notes_on_the_results": {"notes": ["With 2% less and more volume (steps of 0.02 in ln V), and the shape and atoms relaxed, in the same magnetic order, the pressure changes by +1.48 and −1.38 GPa, which is a bulk modulus of 71.4 GPa. Each 1% of volume changes a by 0.33%, b by 0.36% and c by 0.31%.", "The integral of the spin density's size, which is 0.40 μB per atom, changes by −1.59% when squeezed and by +1.79% when stretched, so d ln m/d ln V is 0.85."]}, "run_times": {"this_property": ["r²SCAN relaxation in a fixed cell, 6 runs (28 atoms, 160 k-points, spin-polarised): from 4.8 min to 16 min (both of those: 4 steps) on 16 vCPUs, summing to 61 min."]}}